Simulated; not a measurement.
{"formula": "Ba6Y2W3O18", "space_group": "R-3m", "property": "surface energy and band edges", "of": {"face": "(1 0 -1 4)", "termination": "Ba, with O at 0.20 Å beneath it as cut"}, "method": {"name": "r²SCAN on a slab, with HSE06 for the band edges that are marked so", "program": "dft", "known_error": "In our tests on ten faces, ionisation energies were on average 0.4 eV off in HSE06 and 0.8 in r²SCAN, and up to 1.1 and 1.7 too low (MgO), and seven faces' affinities 0.3 and 0.4 eV off on average, and up to 0.9 and 1.2; the surface energy is untested."}, "notes": ["The band edges are the crystal's own, and leave out the face's states in the gap.", "The cut breaks 25.7 Ba–O (2.73 to 3.03 Å), 2.1 W–O (2.04 Å) and 2.1 Y–O (2.30 Å) bonds per nm², for the two new faces together.", "The slab is bare and stoichiometric. A learned potential (PET-OMat) chose its cut and starting positions, from which r²SCAN relaxed it, with its middle held. A reconstruction may have been missed.", "The values leave out spin–orbit coupling.", "The remaining notes are on the crystal's structure and ground state.", "In a wide-gap oxide of Ti, V, Nb, Ta, Mo or W, the gap in r²SCAN is typically 0 to 15% below the measured edge of absorption, by our tests."], "values": {"surface_energy_J_per_m2": 0.95, "ionisation_energy_eV": 4.72, "electron_affinity_eV": 1.58, "ionisation_energy_hse06_eV": 5.39, "electron_affinity_hse06_eV": 1.28, "gap_at_face_eV": 2.56, "filled_surface_states_above_valence_top_eV": 0.57, "tensile_surface_stress_averaged_over_directions_N_per_m": 0.7, "outer_atoms_move_out_from_slab_middle_A": {"Ba": -0.19}}, "structure": {"cell": {"a": 5.894, "c": 42.906}, "sites": [["Ba", "6c", 0, 0, 0.0884], ["Ba", "6c", 0, 0, 0.1872], ["Ba", "6c", 0, 0, 0.3639], ["Y", "6c", 0, 0, 0.2752], ["W", "3a", 0, 0, 0], ["W", "6c", 0, 0, 0.4491], ["O", "18h", 0.1531, 0.8469, 0.4186], ["O", "18h", 0.1546, 0.8454, 0.9743], ["O", "18h", 0.1579, 0.8421, 0.5302]], "relaxed_in": "r²SCAN", "starting_structure": "a guess, made by putting other elements into another crystal's structure, and relaxing or resizing it with learned potentials", "slab": {"atoms": 145, "thickness_A": 23.0, "surface_cell": {"a": 5.89, "b": 15.84, "gamma": 90.0}}}, "ground_state": {"method": "r²SCAN", "program": "dft", "energy_above_hull_meV_per_atom": 0, "magnetic_order": "none"}, "run_times": {"this_property": ["The learned potential PET-OMat, first guess at the structure, which DFT may not use (29 atoms): 11 s on 4 vCPUs (AMD EPYC).", "The learned potential PET-OMat, screening and relaxations of candidate slabs, 4 runs: from 2.2 min (at most 128 atoms, 1 face) to 11 min (at most 128 atoms, 12 faces) on 16 vCPUs, summing to 21 min.", "r²SCAN relaxation in a fixed cell, 6 runs (cell with vacuum): from 12 s (29 atoms, 9 k-points, 8 steps) to 82 s (145 atoms, 6 k-points, 8 steps) on 16 vCPUs (AMD EPYC), summing to 4.7 min.", "r²SCAN single point, 5 runs (29 atoms): from 16 s (32 k-points) to 80 s (48 k-points) on 4 vCPUs, summing to 3.9 min.", "r²SCAN single point, 7 runs (cell with vacuum): from 9 s (58 atoms, 16 k-points) to 94 s (145 atoms, 8 k-points) on 16 vCPUs (AMD EPYC), summing to 5.0 min.", "r²SCAN single point with band energies, 3 runs (cell with vacuum): from 29 s (58 atoms, 16 k-points, bands at 12 k-points) to 3.4 min (145 atoms, 8 k-points, bands at 18 k-points) on 16 vCPUs (AMD EPYC), summing to 6.0 min.", "r²SCAN single point with band energies, 2 runs (29 atoms, bands at 1 k-point): 21 s (16 k-points) and 26 s (25 k-points) on 4 vCPUs (Intel Xeon).", "HSE06 single point with band energies (29 atoms, 16 k-points, bands at 2 k-points): 38 s on 16 vCPUs (AMD EPYC).", "HSE06 single point, 3 runs (cell with vacuum): from 20 s (29 atoms, 9 k-points) to 1.7 min (87 atoms, 3 k-points) on 16 vCPUs (AMD EPYC), summing to 3.7 min.", "Together these used 11 vCPU-hours.", "These runs were for 3 cuts of its faces together."]}}